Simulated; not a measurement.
{"formula": "Ni3CrTe4", "space_group": "P-43m", "property": "band gap", "method": {"name": "HSE06, without phonons or spin–orbit coupling", "program": "dft", "known_error": "In our tests HSE06 left no gap in two magnets that are measured to have one of about 1 eV or more."}, "notes": ["The calculation keeps the crystal's symmetry, so it could miss a gap that needs orbitals or charges to order, or atoms to pair.", "The remaining notes are on the crystal's structure and ground state.", "r²SCAN can give a metal moments that are too large, or that the real one lacks, and can choose the wrong order."], "caution": "Some of these results are doubtful; see the notes after them.", "values": {"band_gap_eV": 0.0}, "structure": {"cell": {"a": 5.666}, "sites": [["Ni", "3c", 0, 0.5, 0.5], ["Cr", "1b", 0.5, 0.5, 0.5], ["Te", "4e", 0.2369, 0.2369, 0.2369]], "relaxed_in": "r²SCAN", "starting_structure": "a calculated one, made by putting other elements into a structure from the Materials Project or the Crystallography Open Database and relaxing it with the learned potential PET-OMat"}, "ground_state": {"method": "r²SCAN", "program": "dft", "energy_above_hull_meV_per_atom": 100, "band_gap_eV": 0.0, "band_gap_with_spin_orbit_eV": 0.0, "magnetic_order": "antiferromagnetic"}, "notes_on_the_results": {"notes": ["HSE06's state is the lower of two that were found with the d or f orbitals filled differently, by 27 meV per atom.", "The moments change markedly in HSE06: one on Ni is 1.15 μB, against 0.00 μB in r²SCAN.", "The remaining notes are on the crystal's structure and ground state.", "In its magnetic order, a distortion strains the crystal by up to 1.2%, which is averaged out in the structure that is given."]}, "run_times": {"this_property": ["HSE06 single point with band energies, 2 runs (16 atoms, 75 k-points, bands at 9 k-points, spin-polarised): 2.7 to 3.1 min each on 32 vCPUs (AMD EPYC).", "PBEsol+U single point, 2 runs (16 atoms, 8 k-points, spin-polarised): 8 to 12 s each on 4 vCPUs (Intel Xeon).", "PBEsol+U search for the lowest filling of the orbitals (16 atoms, 8 k-points, spin-polarised, light settings): 17 s on 4 vCPUs (Intel Xeon).", "Together these used 3.1 vCPU-hours."]}}